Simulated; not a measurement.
{"formula": "Ga2O3", "space_group": "C2/m", "property": "the electronic and static permittivities, Born charges and optical vibrations at Γ", "method": {"name": "the dielectric response, starting from the crystal as relaxed in HSE06", "program": "our DFT code", "run_in": "HSE06", "as_run": ["Our DFT code calculated the response to a field and the vibrations at Γ by perturbation theory in HSE06, for the relaxed crystal. The force constants come from a coarser k-mesh than usual, and are corrected by the change that r²SCAN shows between the two."], "by_quantity": ["birefringence: HSE06, of the electrons alone, at long wavelengths; in size", "refractive index: HSE06, of the electrons alone, at long wavelengths"], "in_general": "Perturbation theory gives the electronic permittivity and, except in most magnets, the Born charges. Where it can't take the ground state's functional, another stands in. Harmonic vibrations give the ions' part. Against measurements, r²SCAN's electronic permittivity was typically 5% off (HSE06's 2%), at worst 31% high or 66% low, and the top frequency 3%. Across 120 crystals, r²SCAN's static permittivity was typically 4% off below 20, and 21% above. Our DFT code gives the electrons' response and force constants. A repeat uses VASP. Our own scripts take slopes where runs give only forces or Berry phases, impose symmetry and sum rules, find the modes, and apply Gonze and Lee's formulas."}, "notes": ["Our DFT code calculated the response to a field and the vibrations at Γ by perturbation theory in HSE06, for the relaxed crystal. The force constants come from a coarser k-mesh than usual, and are corrected by the change that r²SCAN shows between the two."], "structure": {"cell": {"a": 12.278, "b": 3.042, "c": 5.809, "beta": 103.83}, "sites": [["Ga", "4i", 0.0902, 0, 0.2945], ["Ga", "4i", 0.3415, 0, 0.1852], ["O", "4i", 0.1628, 0, 0.6094], ["O", "4i", 0.1737, 0, 0.0645], ["O", "4i", 0.4961, 0, 0.757]], "relaxed_in": "HSE06", "starting_structure": "a measured one from the Crystallography Open Database"}, "values": {"electronic_permittivity": 3.58, "static_permittivity": 10.8, "refractive_index": 1.893, "birefringence": 0.037, "lowest_optical_vibration_at_Γ_in_cm⁻¹": 112, "highest_vibration_at_Γ_without_the_longitudinal_shift_in_cm⁻¹": 768, "highest_vibration_at_Γ_with_the_longitudinal_shift_in_cm⁻¹": 800}, "notes_on_the_results": {"notes": ["Electronic permittivity ε∞, with the ions held: 3.65 along b, and from 3.51 to 3.60 in the plane of a and c, with a mean of 3.58. Well below the gap and above the vibrations, the mean gives a refractive index of 1.893, and the birefringence is 0.037.", "Born charges in e, as means over directions: Ga1 +2.91 (principal values +2.64, +2.90 and +3.18), Ga2 +3.30 (principal values +2.95, +3.47 and +3.47), O1 −2.03 (principal values −2.50, −2.12 and −1.47), O2 −2.18 (principal values −2.50, −2.06 and −1.99), O3 −1.99 (principal values −2.32, −2.26 and −1.38).", "Static permittivity, with the ions free and the cell held: 10.5 along b, and from 9.93 to 12.0 in the plane of a and c, with a mean of 10.8. Of the 7.22 that the ions add to the mean, 1.81 comes from the vibration at 216 cm⁻¹ (kinetic energy 82% O and 18% Ga), 1.17 from that at 292 cm⁻¹ (92% O) and 1.08 from that at 428 cm⁻¹ (87% O and 13% Ga). The polar vibrations' mean frequency, weighted by what each adds and taken over inverse squares, is 297 cm⁻¹.", "Optical vibrations at Γ, without the longitudinal shift, run from 112 to 768 cm⁻¹, and number 27. The lowest one's kinetic energy is 90% Ga, and the highest one's 98% O. With the field that a long polar wave brings, the highest frequency in any direction is 800 cm⁻¹, and that vibration's kinetic energy is 86% O and 14% Ga."]}, "run_times": {"this_calculation": ["Our DFT code, HSE06 DFPT Γ-point phonons with their ground state (10 atoms, 36 k-points): 7.5 min on 16 vCPUs (Intel Xeon).", "Our DFT code, r²SCAN DFPT Γ-point phonons with their ground state, 2 runs (10 atoms): 74 s (36 k-points) and 3.4 min (96 k-points) on 16 vCPUs (Intel Xeon).", "Our DFT code, HSE06 single point (10 atoms, 24 k-points): 13 s on 16 vCPUs (AMD EPYC).", "Our DFT code, HSE06 DFPT permittivity and Born charges with their ground state, 2 runs (10 atoms): 2.5 min (24 k-points) and 37 min (96 k-points) on 16 vCPUs (AMD EPYC).", "Together these used 14 vCPU-hours."]}}